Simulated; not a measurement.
{"formula": "TlAg2AlF6", "space_group": "R-3", "property": "refractive index and optical absorption", "method": {"name": "r²SCAN by independent particles, moved to HSE06's gap, without excitons, local fields, phonons or spin–orbit coupling", "program": "dft", "known_error": "In our tests on 54 crystals with direct gaps over 1.2 eV, it missed the refractive index measured below the gap by 3% on average, while Abbe numbers were about a quarter too high, and absorption near the edge was often only half the measured."}, "notes": ["If p, d or f levels of Tl form a band edge, spin–orbit coupling mixes them, which can shrink the spread between polarisations.", "The onsets rest on HSE06's gap, which is too narrow in such halides, and leave out excitons, which lower a real edge and so take back part of that error. In our tests on five, that gap lay from 1.5 eV under the measured edge of absorption to 0.3 above it.", "In our tests on five halides of Tl or Pb, HSE06's gap with the coupling was 0.4 to 1.0 eV narrower than the measured one.", "Coordinates of k are in the reciprocal axes of the conventional cell.", "The remaining notes are on the crystal's structure and ground state.", "r²SCAN puts Cu's and Ag's filled d levels too high, so such a compound's gap is typically 1 to 2 eV too narrow, and can close.", "With spin–orbit coupling a gap in r²SCAN is usually too narrow, so it needn't be nearer the real one than the gap without."], "caution": "Some of these results are doubtful; see the notes after them.", "structure": {"cell": {"a": 6.129, "c": 13.572}, "sites": [["Tl", "3a", 0, 0, 0], ["Ag", "6c", 0, 0, 0.2551], ["Al", "3b", 0, 0, 0.5], ["F", "18f", 0.0113, 0.247, 0.423]], "relaxed_in": "r²SCAN", "starting_structure": "a calculated one from the Alexandria database"}, "values": {"refractive_index_at_long_wavelengths": 1.72, "electronic_permittivity": 2.97, "refractive_index_at_589_nm": 1.76, "refractive_index_at_589_nm_by_polarisation": {"across c": 1.73, "along c": 1.82}, "birefringence_at_long_wavelengths": 0.069, "birefringence_at_589_nm": 0.088, "abbe_number": 28, "onset_of_direct_absorption_at_1_per_μm_eV": 4.23, "onset_above_band_gap_eV": 0.01, "onset_of_direct_absorption_at_10_per_μm_eV": 4.78, "direct_absorption_at_589_nm_per_μm": 0, "efficiency_of_an_ideal_solar_cell_0.5_μm_thick_by_direct_absorption_percent": 0.0}, "ground_state": {"method": "r²SCAN", "program": "dft", "energy_above_hull_meV_per_atom": 27, "magnetic_order": "none"}, "notes_on_the_results": {"notes": ["Every transition is moved up by 1.01 eV, which makes the least direct gap 4.22 eV, as in HSE06. That is also its band gap.", "The transition across r²SCAN's least direct gap, at the zone-boundary point k = (0, 0, 1.5), is allowed: its Kane energy 2|p|²/m is 2.00 eV, as a mean over polarisations (0.00 across c and 6.0 along c).", "Some polarisation reaches 1 per μm at 4.22 eV, and at 4.47 eV all of them do, a spread of 0.26 eV. By axis, it is first reached at 4.47 eV across c and 4.22 eV along c.", "Up to 11 eV, the mean ε₂, smoothed by 0.1 eV, has peaks of 2.5 at 5.2 eV, 1.7 at 6.0 eV and 2.9 at 8.1 eV.", "Spin–orbit coupling, which is left out, narrows the least direct gap by 0.12 eV, and may move the onsets by as much."]}, "run_times": {"this_property": ["HSE06 single point with band energies (10 atoms, 50 k-points, bands at 2 k-points): 18 s on 16 vCPUs (Intel Xeon).", "r²SCAN single point with independent-particle optics (10 atoms, 5×5×5 k-mesh, 80 bands, k·p interpolation between the k-points): 65 s on 4 vCPUs (Intel Xeon).", "r²SCAN single point with independent-particle optics (10 atoms, 5×5×5 k-mesh, 1 k-point for the optics, 17 empty bands): 20 s on 4 vCPUs (Intel Xeon).", "Together these used 10 vCPU-minutes."]}}